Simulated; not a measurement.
{"formula": "RbCuMnS3", "space_group": "P2_1/m", "property": "electric field gradients and quadrupole couplings", "method": {"name": "r²SCAN", "program": "dft", "known_error": "In our tests on 74 crystals, none a known magnet or with a U, 83 quadrupole couplings lay typically 10% from the measured ones, but small ones can be far off, and in four salts with nearly degenerate d orbitals Fe's Mössbauer splittings were mostly 1.6 to 3 times too large."}, "notes": ["The gradients are for atoms at rest. Vzz is the tensor's principal value of largest size. A coupling is the size of eQVzz/h, for the isotope's tabulated quadrupole moment Q (Stone, IAEA, INDC(NDS)-0833, 2021). A site's number counts its element's sites in the structure's order.", "The gradients are those of the magnetic state, whose order, uneven filling of the orbitals or slight distortion can give a site a gradient or an asymmetry that the structure's symmetry forbids. Where it makes a site's atoms differ, the largest is given. An NQR line leaves out the hyperfine field of that order, which would split it.", "The remaining notes are on the crystal's structure and ground state.", "Without a U, r²SCAN can turn an insulating sulfide or selenide with moments into a metal, as r²SCAN did GaV₄S₈ in our tests, though most such metals had no gap in HSE06 either.", "r²SCAN can give a metal moments that are too large, or that the real one lacks, and can choose the wrong order."], "caution": "Some of these results are doubtful; see the notes after them.", "values": {"sites": {"Rb": {"Vzz_1e21_V_per_m2": -4.83, "asymmetry": 0.93, "isotope": "87Rb", "quadrupole_coupling_size_MHz": 15.6, "highest_NQR_line_MHz": 8.85}, "Cu": {"Vzz_1e21_V_per_m2": 1.94, "asymmetry": 0.48, "Vzz_axis": "at 88° to its shortest bond (to S)", "isotope": "63Cu", "quadrupole_coupling_size_MHz": 10.3, "highest_NQR_line_MHz": 5.36}, "Mn": {"Vzz_1e21_V_per_m2": -1.38, "asymmetry": 0.77, "isotope": "55Mn", "quadrupole_coupling_size_MHz": 11.0, "highest_NQR_line_MHz": 3.03}, "S1": {"Vzz_1e21_V_per_m2": -5.13, "asymmetry": 0.65, "isotope": "33S", "quadrupole_coupling_size_MHz": 8.61, "highest_NQR_line_MHz": 4.59}, "S2": {"Vzz_1e21_V_per_m2": -4.27, "asymmetry": 0.15, "isotope": "33S", "quadrupole_coupling_size_MHz": 7.17, "highest_NQR_line_MHz": 3.6}, "S3": {"Vzz_1e21_V_per_m2": 3.29, "asymmetry": 0.47, "isotope": "33S", "quadrupole_coupling_size_MHz": 5.52, "highest_NQR_line_MHz": 2.86}}}, "structure": {"cell": {"a": 8.383, "b": 3.641, "c": 9.189, "beta": 113.79}, "sites": [["Rb", "2e", 0.2322, 0.25, 0.2647], ["Cu", "2e", 0.0767, 0.25, 0.5996], ["Mn", "2e", 0.6754, 0.25, 0.149], ["S", "2e", 0.1391, 0.25, 0.8636], ["S", "2e", 0.5213, 0.25, 0.8672], ["S", "2e", 0.7724, 0.25, 0.4311]], "relaxed_in": "r²SCAN", "starting_structure": "a calculated one from the Alexandria database"}, "ground_state": {"method": "r²SCAN", "program": "dft", "energy_above_hull_meV_per_atom": 27, "magnetic_order": "ferromagnetic", "kind_of_order_is_decided_in_this_method": false}, "notes_on_the_results": {"notes": ["At Cu, a coarser mesh of k-points changes the gradient by 5%.", "By Löwdin's projections, Cu's d orbitals hold 9.71 electrons, and dxy + dx²−y² − (dxz + dyz)/2 − dz² is +0.02, with z along the axis of Vzz. These counts move charge from anions to cations, so they compare only between sites with like neighbours, and to about 0.03 electron. A positive imbalance makes Vzz more positive, but uneven p orbitals, which aren't counted, often outweigh it.", "At Rb, Mn, S1, S2 and S3, a coarser mesh of k-points may change the gradient by up to a quarter, or by 0.04 × 10²¹ V/m² where it is small.", "Where the asymmetry is near 1, Vzz's sign and axis say little.", "The remaining notes are on the crystal's structure and ground state.", "The magnetic order is undecided, since the lowest states are too close to rank with confidence."]}, "run_times": {"this_property": ["r²SCAN single point with electric field gradients, 2 runs (12 atoms, spin-polarised): 56 s (350 k-points) and 2.8 min (756 k-points) on 16 vCPUs (Intel Xeon).", "r²SCAN single point (12 atoms, 384 k-points, spin-polarised): 82 s on 16 vCPUs (Intel Xeon).", "Together these used 82 vCPU-minutes."]}}